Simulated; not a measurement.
{"material": "amorphous SiO₂/largely crystalline HfO₂ with an oxide layer of 75% Ba and 25% Cs", "family": "dipole layers between amorphous silica and largely crystalline hafnia", "design": {"dopant": "Ba", "codopant": "Cs", "share": 25}, "added_cations_1e14_per_cm2": {"Ba": 5.44, "Cs": 1.81}, "method": "Learned potentials made this structure. NEP89 quenched the two films, and PET-MAD relaxed them, and then, with every mass set to 25 u, melted the middle of the stack at 5000 K, held it at 3200 K for 4.5 ps, cooled it to 1400 K in 9 ps and then to 100 K, and relaxed it. r²SCAN at 500 eV (PAW, Γ point, dipole correction) then relaxed it for up to 12 steps, towards 0.12 eV/Å. Atoms tagged 0 stayed where the potentials put them, and those tagged 2 moved as one body. The undoped stacks' and crystalline oxides' values were calculated beforehand in the DFT code, with the same PAW files. A threshold shift is the vacuum step of a blank, which is the same stack with a layer of HfO₂, less this stack's.", "check_against_measurements": "This method missed its check: for six elements, differences between mean shifts were 0.32 V off, where 0.25 was allowed and predicting no change gives 0.44. That supports a large change's direction, and not its size. The other quantities are unchecked. No measured shift was compared for Ba. No measured shift was compared for Cs.", "limits": "There is no silicon channel, gate metal or fixed charge, and the layer was put at the interface by hand. The potentials have no explicit long-range electrostatics. PET-MAD's energies favour large dipoles more than r²SCAN's do, so it probably exaggerates differences between layers. The slab's free faces can set its gap. The melt's height is fixed by an assumed volume for each oxide, which the added thickness mostly repeats.", "note": "This is one small glass. Its step scatters from glass to glass by 0.6 to 1.2 V, depending on the layer, so only the mean of many is a prediction. A state's shares are as the DFT code divides it among the atoms, and another division would give other shares.", "zero_of_the_shifts": "The blank only adds HfO₂ to HfO₂, which should shift nothing, yet its vacuum step lies 0.26 ± 0.05 V from that of the stack with no layer, for an unknown cause. So the zero of these shifts is unsure by about that much, and those from the blank were mostly more negative than the measured ones.", "threshold_shift_of_all_cells_V": {"mean": -1.542, "standard_error": 0.089, "cells": 127, "mean_from_the_stack_with_no_layer": -1.273}, "r2SCAN": {"vacuum_step_hafnia_less_silica_eV": -0.463, "slab_gap_eV": 4.129, "highest_filled_state_shares": {"O": 0.9, "Si": 0.0, "Hf": 0.04, "Ba": 0.05, "Cs": 0.0}, "lowest_empty_state_shares": {"O": 0.59, "Si": 0.03, "Hf": 0.1, "Ba": 0.24, "Cs": 0.03}, "threshold_shift_V": -1.537, "largest_force_left_eV_per_angstrom": 0.47, "dopants": {"Ba": {"effective_coordination_number": 5.1, "oxygen_bond_angstrom": 2.635, "share_of_its_oxygens_on_Si": 0.42, "share_of_its_oxygens_on_Hf": 0.62}, "Cs": {"effective_coordination_number": 6.07, "oxygen_bond_angstrom": 3.106, "share_of_its_oxygens_on_Si": 0.67, "share_of_its_oxygens_on_Hf": 0.42}}, "Si_O_Si_bridges": 44, "oxygens_on_one_Si": 8, "O_O_bonds": 0}, "HSE06_on_that_structure": {"vacuum_step_hafnia_less_silica_eV": -0.588, "slab_gap_eV": 5.143}, "structure_from_the_learned_potentials": {"cell_angstrom": [10.5, 10.5, 30.0], "elements": "O O O O Si O O Si O O O Si O O Si O O Si O O O O O O O O O O Si O Si O Si O O Si O Si O O O O Si O Si O O Si O O Si Si Si O O Si O O O O O Si Si O Si Si O Si Si Si O O O O O O O O O O O Hf Hf O Hf Hf O O O O O O O O O O O O O Hf O Hf O Hf O O O Hf O O O O Hf O O O O O Hf O Hf O Hf Hf Hf Hf Hf Hf Hf Hf O O O Hf Hf O O Hf O O O Hf O Hf Ba O Cs O Ba O Cs Ba O Ba Ba O Ba O O", "tags": "101111010100111100110011010010011000100010010101010101110000000101001001112111112221212111222121222222121211122211112212112111112122122222221112111111111111111", "positions_angstrom": [[9.969, 8.108, 11.833], [8.316, 8.392, 5.622], [4.485, 3.383, 11.973], [2.1, 8.055, 11.478], [0.855, 7.4, 12.376], [7.483, 7.313, 12.087], [6.318, 6.711, 5.444], [2.348, 2.053, 11.265], [1.421, 1.264, 5.698], [5.855, 1.134, 10.545], [6.534, 1.057, 6.123], [5.37, 5.598, 6.135], [3.937, 9.674, 10.344], [4.303, 5.169, 9.824], [8.657, 7.571, 11.04], [8.524, 3.495, 15.346], [9.181, 1.003, 5.764], [1.27, 0.757, 8.995], [2.557, 1.27, 12.624], [0.642, 5.82, 11.972], [0.269, 9.429, 5.898], [5.67, 9.144, 5.93], [5.308, 5.892, 12.173], [3.16, 7.486, 9.129], [2.613, 5.385, 7.739], [6.463, 3.776, 10.782], [7.86, 4.992, 8.3], [8.038, 2.604, 7.48], [5.125, 4.697, 11.125], [3.978, 0.631, 5.898], [2.709, 4.539, 6.354], [8.99, 6.339, 10.063], [2.64, 8.701, 10.084], [3.137, 3.019, 6.652], [5.168, 0.045, 8.196], [8.206, 8.943, 8.523], [1.454, 9.68, 9.514], [0.126, 0.5, 6.281], [1.202, 4.577, 5.762], [2.591, 0.856, 8.068], [1.178, 7.71, 13.898], [9.595, 8.329, 7.944], [6.825, 8.054, 6.205], [1.029, 1.631, 10.294], [2.78, 1.459, 6.567], [3.53, 1.754, 10.132], [8.992, 4.563, 5.96], [6.136, 7.101, 13.017], [10.44, 6.802, 5.97], [6.565, 1.998, 12.931], [10.389, 5.257, 6.443], [9.947, 3.521, 14.613], [3.793, 6.082, 8.579], [9.921, 3.603, 12.921], [9.84, 3.989, 10.344], [5.864, 2.418, 11.585], [3.939, 5.173, 5.467], [8.042, 10.459, 7.957], [7.034, 8.044, 7.834], [0.086, 0.824, 7.894], [4.993, 6.322, 7.536], [9.786, 8.22, 6.329], [7.77, 4.099, 6.95], [8.182, 8.862, 10.119], [9.235, 4.966, 9.169], [4.58, 0.526, 9.7], [6.305, 4.276, 6.292], [5.329, 0.082, 6.573], [0.27, 4.273, 11.695], [7.97, 1.132, 6.845], [10.423, 5.112, 8.077], [1.762, 3.578, 11.587], [4.618, 7.046, 20.942], [1.99, 3.486, 19.966], [5.841, 7.043, 24.502], [9.933, 7.098, 20.948], [4.594, 3.522, 20.954], [9.977, 5.553, 18.88], [5.076, 10.496, 20.828], [4.502, 9.676, 16.434], [8.604, 1.791, 22.74], [1.884, 8.788, 24.128], [4.47, 0.04, 23.029], [4.713, 5.462, 18.773], [9.717, 3.541, 23.029], [5.798, 5.155, 20.447], [5.882, 5.286, 22.546], [1.82, 2.841, 17.11], [9.244, 0.296, 17.007], [7.066, 6.74, 20.24], [8.283, 7.037, 24.554], [3.031, 0.039, 24.553], [3.355, 5.29, 22.741], [1.978, 0.152, 20.135], [0.59, 7.041, 24.5], [1.916, 6.996, 20.669], [5.841, 3.539, 24.504], [0.633, 8.787, 22.543], [3.031, 3.539, 24.556], [1.883, 5.289, 24.128], [8.282, 0.038, 24.553], [7.136, 8.788, 24.13], [2.172, 5.545, 18.399], [1.884, 1.787, 24.129], [2.258, 8.555, 18.588], [0.632, 5.29, 22.542], [7.305, 1.228, 19.215], [3.315, 6.981, 19.278], [10.105, 8.767, 18.845], [3.354, 1.79, 22.74], [8.606, 8.788, 22.739], [8.603, 5.29, 22.738], [0.935, 8.884, 20.355], [8.247, 6.862, 17.351], [6.837, 3.659, 19.805], [10.085, 3.545, 20.926], [8.282, 3.54, 24.556], [5.882, 1.781, 22.546], [3.286, 3.738, 18.087], [0.631, 1.78, 22.544], [0.918, 1.872, 20.468], [4.238, 1.74, 18.662], [7.134, 1.787, 24.13], [5.937, 8.662, 20.437], [3.504, 10.171, 17.995], [0.764, 5.195, 20.335], [0.519, 1.304, 16.792], [8.748, 7.228, 19.233], [4.469, 3.54, 23.033], [5.649, 1.884, 20.169], [3.031, 7.039, 24.554], [5.882, 8.787, 22.546], [1.948, 0.016, 16.703], [9.72, 0.04, 23.027], [7.134, 5.289, 24.131], [3.354, 8.789, 22.739], [0.591, 3.541, 24.498], [4.469, 7.041, 23.03], [5.842, 0.04, 24.502], [0.59, 0.039, 24.5], [9.937, 0.037, 20.844], [8.895, 0.078, 18.98], [7.58, 9.048, 19.378], [9.72, 7.04, 23.027], [3.161, 9.539, 13.989], [0.44, 4.691, 15.088], [8.984, 0.906, 11.525], [0.189, 2.061, 14.933], [6.231, 3.969, 14.61], [4.241, 4.037, 16.372], [7.202, 10.374, 14.939], [0.342, 6.837, 16.452], [5.289, 8.417, 13.256], [8.577, 3.596, 18.102], [5.886, 7.227, 16.731], [4.75, 8.541, 18.835], [2.578, 3.37, 14.52], [10.362, 1.699, 18.761], [6.57, 6.417, 14.405]]}, "structure_after_r2SCAN": {"cell_angstrom": [10.5, 10.5, 30.0], "elements": "O O O O Si O O Si O O O Si O O Si O O Si O O O O O O O O O O Si O Si O Si O O Si O Si O O O O Si O Si O O Si O O Si Si Si O O Si O O O O O Si Si O Si Si O Si Si Si O O O O O O O O O O O Hf Hf O Hf Hf O O O O O O O O O O O O O Hf O Hf O Hf O O O Hf O O O O Hf O O O O O Hf O Hf O Hf Hf Hf Hf Hf Hf Hf Hf O O O Hf Hf O O Hf O O O Hf O Hf Ba O Cs O Ba O Cs Ba O Ba Ba O Ba O O", "tags": "101111010100111100110011010010011000100010010101010101110000000101001001112111112221212111222121222222121211122211112212112111112122122222221112111111111111111", "positions_angstrom": [[10.173, 8.114, 11.672], [8.316, 8.392, 5.622], [4.748, 3.511, 11.95], [2.272, 8.028, 11.41], [1.009, 7.355, 12.244], [7.759, 7.293, 12.159], [6.318, 6.711, 5.444], [2.452, 2.072, 11.15], [1.421, 1.264, 5.698], [5.944, 1.199, 10.508], [6.534, 1.057, 6.123], [5.37, 5.598, 6.135], [3.979, 9.748, 10.336], [4.255, 5.086, 9.756], [8.796, 7.582, 11.004], [8.917, 3.13, 15.178], [9.181, 1.003, 5.764], [1.27, 0.757, 8.995], [2.75, 1.262, 12.472], [0.74, 5.796, 11.822], [0.269, 9.429, 5.898], [5.67, 9.144, 5.93], [5.509, 6.135, 11.753], [3.24, 7.531, 9.068], [2.613, 5.385, 7.739], [6.583, 3.86, 10.543], [7.86, 4.992, 8.3], [8.038, 2.604, 7.48], [5.267, 4.775, 10.97], [3.978, 0.631, 5.898], [2.709, 4.539, 6.354], [9.027, 6.344, 10.02], [2.726, 8.738, 10.026], [3.137, 3.019, 6.652], [5.168, 0.045, 8.196], [8.206, 8.943, 8.523], [1.493, 9.678, 9.502], [0.126, 0.5, 6.281], [1.202, 4.577, 5.762], [2.591, 0.856, 8.068], [1.344, 7.601, 13.767], [9.595, 8.329, 7.944], [6.825, 8.054, 6.205], [1.073, 1.618, 10.302], [2.78, 1.459, 6.567], [3.63, 1.85, 10.02], [8.992, 4.563, 5.96], [6.244, 7.221, 12.799], [10.44, 6.802, 5.97], [6.909, 2.186, 12.76], [10.389, 5.257, 6.443], [10.333, 3.236, 14.446], [3.793, 6.082, 8.579], [10.137, 3.508, 12.8], [9.879, 3.966, 10.294], [6.103, 2.537, 11.464], [3.939, 5.173, 5.467], [8.042, 10.459, 7.957], [7.034, 8.044, 7.834], [0.086, 0.824, 7.894], [4.993, 6.322, 7.536], [9.786, 8.22, 6.329], [7.77, 4.099, 6.95], [8.224, 8.857, 10.12], [9.235, 4.966, 9.169], [4.662, 0.582, 9.695], [6.305, 4.276, 6.292], [5.329, 0.082, 6.573], [0.402, 4.238, 11.572], [7.97, 1.132, 6.845], [10.423, 5.112, 8.077], [1.916, 3.602, 11.438], [5.104, 6.48, 20.451], [2.494, 2.82, 19.561], [6.36, 6.47, 24.027], [10.437, 6.636, 20.494], [5.075, 2.965, 20.464], [10.54, 5.065, 18.509], [5.561, 9.916, 20.389], [4.838, 9.508, 16.097], [9.123, 1.218, 22.265], [2.403, 8.215, 23.654], [4.989, -0.533, 22.554], [5.221, 4.84, 18.316], [10.236, 2.968, 22.554], [6.307, 4.58, 19.973], [6.401, 4.713, 22.071], [2.337, 2.184, 16.766], [9.621, -0.306, 16.525], [7.56, 6.2, 19.869], [8.802, 6.464, 24.08], [3.55, -0.534, 24.078], [3.874, 4.717, 22.266], [2.447, -0.437, 19.54], [1.109, 6.468, 24.026], [2.441, 6.4, 20.206], [6.36, 2.966, 24.029], [1.152, 8.214, 22.069], [3.551, 2.966, 24.082], [2.402, 4.716, 23.654], [8.802, -0.534, 24.078], [7.655, 8.215, 23.655], [2.686, 4.872, 18.039], [2.403, 1.214, 23.654], [2.674, 7.88, 18.102], [1.151, 4.717, 22.068], [7.742, 0.632, 18.702], [3.834, 6.369, 18.784], [10.539, 8.198, 18.381], [3.873, 1.218, 22.265], [9.125, 8.216, 22.265], [9.122, 4.717, 22.264], [1.397, 8.239, 19.88], [8.707, 6.238, 16.972], [7.375, 3.06, 19.47], [10.588, 2.961, 20.432], [8.801, 2.968, 24.081], [6.401, 1.208, 22.072], [3.836, 3.062, 17.76], [1.15, 1.207, 22.07], [1.349, 1.257, 20.002], [4.72, 1.153, 18.32], [7.653, 1.214, 23.656], [6.384, 8.084, 19.974], [3.793, 9.667, 17.698], [1.355, 4.58, 19.876], [0.911, 0.784, 16.349], [9.207, 6.65, 18.824], [4.988, 2.967, 22.558], [6.168, 1.309, 19.78], [3.551, 6.466, 24.079], [6.401, 8.214, 22.071], [2.219, -0.615, 16.346], [10.239, -0.533, 22.552], [7.654, 4.716, 23.656], [3.873, 8.216, 22.264], [1.11, 2.968, 24.024], [4.988, 6.468, 22.555], [6.361, -0.533, 24.027], [1.11, -0.534, 24.026], [10.424, -0.523, 20.368], [9.356, -0.489, 18.504], [7.997, 8.465, 18.835], [10.239, 6.467, 22.552], [3.357, 9.468, 13.8], [0.833, 4.364, 14.976], [9.267, 0.56, 12.092], [0.555, 1.74, 14.586], [6.709, 4.072, 14.566], [4.804, 3.215, 16.046], [6.954, 11.204, 15.34], [0.833, 6.64, 16.168], [5.512, 8.606, 12.989], [9.134, 3.159, 17.806], [6.775, 7.744, 16.267], [5.173, 8.031, 18.364], [2.997, 3.185, 14.283], [10.764, 1.13, 18.281], [6.399, 6.438, 14.196]]}, "run_times": ["melt and quench of 2 cells with the learned potential PET-MAD, 64 runs (159 atoms): 1,975 to 6,452 s each on 4 vCPUs (AMD EPYC, Intel Xeon).", "r²SCAN relaxation, 127 runs (159 atoms): 155 to 1,009 s each on 16 vCPUs (AMD EPYC, Intel Xeon).", "HSE06 single point, 4 runs (159 atoms): 439 to 896 s each on 16 vCPUs (AMD EPYC, Intel Xeon).", "r²SCAN relaxation (159 atoms): 468 s on 16 vCPUs (AMD EPYC)."]}